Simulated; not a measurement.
{"formula": "Ni2ZnIn2", "space_group": "Immm", "property": "electric field gradients and quadrupole couplings", "method": {"name": "r²SCAN", "program": "our DFT code", "known_error": "In our tests on 74 crystals, 83 quadrupole couplings of various elements lay typically 10% from the measured ones, and within 25% four times in five, though small ones can be far off."}, "notes": ["The gradients are for atoms at rest. Vzz is the tensor's principal value of largest size. A coupling is the size of eQVzz/h, for the isotope's tabulated quadrupole moment Q (Stone, IAEA, INDC(NDS)-0833, 2021).", "Spin–orbit coupling is left out, which can move the gradients at and beside In. In our tests it moved some heavy elements' by next to nothing, and Bi's in Bi₂Se₃ by over half.", "The gradient at Ni is less sure than the known error says. In our repeats of gradients over 0.3 × 10²¹ V/m² that passed our other checks, our DFT code's and VASP's sizes differed by over a quarter at 17 of 48 sites of Ni and 12 of 44 of Ir, against 4% of all others."], "caution": "Some of these results are doubtful; see the notes after them.", "values": {"sites": {"Ni": {"Vzz_1e21_V_per_m2": -2.19, "asymmetry": 0.24, "isotope": "61Ni", "quadrupole_coupling_size_MHz": 8.57, "highest_NQR_line_MHz": 4.32}, "Zn": {"Vzz_1e21_V_per_m2": 8.82, "asymmetry": 0.87, "isotope": "67Zn", "quadrupole_coupling_size_MHz": 26.0, "highest_NQR_line_MHz": 7.03}, "In": {"Vzz_1e21_V_per_m2": -6.76, "asymmetry": 0.71, "Vzz_axis": "along c", "isotope": "115In", "quadrupole_coupling_size_MHz": 126, "highest_NQR_line_MHz": 20.1}}}, "structure": {"cell": {"a": 3.93, "b": 5.19, "c": 7.674}, "sites": [["Ni", "4g", 0, 0.2632, 0], ["Zn", "2b", 0, 0.5, 0.5], ["In", "4i", 0, 0, 0.3019]], "relaxed_in": "r²SCAN", "starting_structure": "a calculated one from the Alexandria database"}, "ground_state": {"method": "r²SCAN", "program": "our DFT code", "energy_above_hull_meV_per_atom": 65, "magnetic_order": "none"}, "notes_on_the_results": {"notes": ["By Löwdin's projections, In's p orbital along the axis of Vzz holds 0.88 electrons, and the two across it 0.78 each on average. These counts move charge from anions to cations, so they compare only between sites with like neighbours, and to about 0.03 electron. In our tests an imbalance of under 0.2 electron followed the gradient poorly.", "At Ni and Zn, a coarser mesh of k-points may change the gradient by up to a quarter, or by 0.04 × 10²¹ V/m² where it is small.", "Where the asymmetry is near 1, Vzz's sign and axis say little."]}, "run_times": {"this_property": ["Our DFT code, r²SCAN single point with electric field gradients (5 atoms, 6,144 k-points): 22 s on 16 vCPUs (AMD EPYC).", "Our DFT code, r²SCAN single point with electric field gradients (5 atoms, 2,592 k-points): 27 s on 4 vCPUs (AMD EPYC).", "Our DFT code, r²SCAN single point (5 atoms, 1,200 k-points): 19 s on 4 vCPUs (AMD EPYC).", "Together these used 8.9 vCPU-minutes."]}}